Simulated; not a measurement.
{"formula": "KNaGdTaO5", "space_group": "P4/nmm", "property": "electric field gradients and quadrupole couplings", "method": {"name": "r²SCAN", "program": "dft", "known_error": "In our tests on 74 crystals, none a known magnet or with a U, 83 quadrupole couplings lay typically 10% from the measured ones, but small ones can be far off, and in four salts with nearly degenerate d orbitals Fe's Mössbauer splittings were mostly 1.6 to 3 times too large."}, "notes": ["The gradients are for atoms at rest. Vzz is the tensor's principal value of largest size. A coupling is the size of eQVzz/h, for the isotope's tabulated quadrupole moment Q (Stone, IAEA, INDC(NDS)-0833, 2021). A site's number counts its element's sites in the structure's order.", "Spin–orbit coupling is left out, which can move the gradients at and beside Gd and Ta. In our tests it moved some heavy elements' by next to nothing, and Bi's in Bi₂Se₃ by over half.", "The gradient at Gd is less sure than the known error says: in our tests on three metals, Gd's was 0.4 to 1.6 times the measured one.", "The gradients are those of the magnetic state, whose order, uneven filling of the orbitals or slight distortion can give a site a gradient or an asymmetry that the structure's symmetry forbids. Where it makes a site's atoms differ, the largest is given. An NQR line leaves out the hyperfine field of that order, which would split it.", "The remaining notes are on the crystal's structure and ground state.", "In a wide-gap oxide of Ti, V, Nb, Ta, Mo or W, the gap in r²SCAN is typically 0 to 15% below the measured edge of absorption, by our tests.", "r²SCAN can choose the wrong magnetic order, or give one to a crystal that really has none."], "caution": "The crystal's structure or ground state is in some doubt; see the notes after the results.", "values": {"sites": {"K": {"Vzz_1e21_V_per_m2": 2.17, "asymmetry": 0.0, "isotope": "39K", "quadrupole_coupling_size_MHz": 3.16, "highest_NQR_line_MHz": 1.58}, "Na": {"Vzz_1e21_V_per_m2": 0.74, "asymmetry": 0.0, "Vzz_axis": "along c (towards a neighbouring O)", "isotope": "23Na", "quadrupole_coupling_size_MHz": 1.86, "highest_NQR_line_MHz": 0.932}, "Gd": {"Vzz_1e21_V_per_m2": 3.56, "asymmetry": 0.0, "isotope": "155Gd", "quadrupole_coupling_size_MHz": 109, "highest_NQR_line_MHz": 54.6}, "Ta": {"Vzz_1e21_V_per_m2": 23.7, "asymmetry": 0.0, "isotope": "181Ta", "quadrupole_coupling_size_MHz": 1815, "highest_NQR_line_MHz": 389}, "O1": {"Vzz_1e21_V_per_m2": 0.101, "asymmetry": 0.0, "isotope": "17O", "quadrupole_coupling_size_MHz": 0.062, "highest_NQR_line_MHz": 0.019}, "O2": {"Vzz_1e21_V_per_m2": 1.55, "asymmetry": 0.5, "isotope": "17O", "quadrupole_coupling_size_MHz": 0.962, "highest_NQR_line_MHz": 0.276}}}, "structure": {"origin_choice": 2, "cell": {"a": 5.666, "c": 8.215}, "sites": [["K", "2a", 0.75, 0.25, 0], ["Na", "2c", 0.25, 0.25, 0.2413], ["Gd", "2b", 0.75, 0.25, 0.5], ["Ta", "2c", 0.25, 0.25, 0.7394], ["O", "2c", 0.25, 0.25, 0.9641], ["O", "8j", 0.018, 0.018, 0.6677]], "relaxed_in": "r²SCAN", "starting_structure": "a calculated one from the Materials Project"}, "ground_state": {"method": "r²SCAN", "program": "dft", "energy_above_hull_meV_per_atom": 0, "magnetic_order": "ferromagnetic", "kind_of_order_is_decided_in_this_method": false}, "notes_on_the_results": {"notes": ["The remaining notes are on the crystal's structure and ground state.", "The magnetic order is undecided, since the lowest states are too close to rank with confidence.", "The gap depends on the order: in r²SCAN and on the same k-points, another state, with opposed spins and no net moment, has a gap that is 0.31 eV wider."]}, "run_times": {"this_property": ["r²SCAN single point with electric field gradients (18 atoms, 150 k-points, spin-polarised): 45 s on 4 vCPUs (AMD EPYC)."]}}